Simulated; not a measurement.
{"formula": "Zr3CoN", "space_group": "Cmcm", "property": "orbital make-up of the electronic states", "method": {"name": "r²SCAN, with Löwdin's projections of the states", "program": "our DFT code", "known_error": "In our tests on 61 crystals, our DFT code and VASP agreed within 0.05 eV on a centre and 1 point on a share nine times in ten, but another choice of orbitals often changes a share by 10 to 60% of itself, and typically moves a centre by 0.1 eV, or by 0.3 for an early metal's d and 0.7 for a metal's p."}, "notes": ["Our DFT code projects the states on free atoms' orbitals, made orthogonal by Löwdin's method, and our own script averages over energy, so counts and shares are approximate.", "A shell's centre is the mean energy of the middle 80% of its filled states, over all its element's atoms, and its marks are the means around their 10% and 90% points. Its count includes its share of the bonds, so a formally empty shell has one too.", "What a shell has below the lowest energy that is counted, as in the 2s bands of N, O and F, is left out, so its count can be short.", "Energies are from the Fermi level, and states are counted down to −12 eV. A shell may have gaps between its marks, so its centre is a mean and needn't be a level. Weight in a distant band can pull a mark far out, and the centre too.", "Densities of states are of both spins, and are converged to about 5%, except beside narrow peaks and in dips. Those at the Fermi level are averaged over about 0.1 eV, so beside a steep edge they take in its tail.", "The rest of the states lies in shells that aren't named, such as most elements' outer s, or in no orbital, as between the atoms. Most metals' empty p shells aren't projected on, so their neighbours' counts and shares take in part of that weight.", "The remaining notes are on the crystal's structure and ground state.", "r²SCAN can give a metal moments that are too large, or that the real one lacks, and can choose the wrong order."], "caution": "The crystal's structure or ground state is in some doubt; see the notes after the results.", "structure": {"cell": {"a": 3.289, "b": 11.207, "c": 8.777}, "sites": [["Zr", "4c", 0, 0.0646, 0.25], ["Zr", "8f", 0, 0.3678, 0.0634], ["Co", "4c", 0, 0.7479, 0.25], ["N", "4a", 0, 0, 0]], "relaxed_in": "r²SCAN", "starting_structure": "a calculated one, made by putting other elements into a structure from the Materials Project or the Crystallography Open Database and relaxing it with the learned potential PET-OMat"}, "values": {"filled_shells": {"Zr 4d": {"electrons_per_atom": 2.9, "centre_eV": -2.13, "lower_mark_eV": -5.0, "upper_mark_eV": -0.5}, "Co 3d": {"electrons_per_atom": 7.8, "centre_eV": -2.09, "lower_mark_eV": -3.0, "upper_mark_eV": -0.9}, "N 2p": {"electrons_per_atom": 4.1, "centre_eV": -4.69, "lower_mark_eV": -5.6, "upper_mark_eV": -2.8}}, "states_at_the_fermi_level_per_eV_per_atom": 0.43, "mean_states_per_eV_per_atom_in_ranges_from_the_fermi_level": {"−1.5 to 0 eV": 0.84, "−0.3 to 0 eV": 0.48, "0 to 0.3 eV": 0.49, "0 to 1.5 eV": 0.69}, "shares_at_the_fermi_level_percent": {"Zr 4d": 66, "Co 3d": 20, "N 2p": 2, "the rest": 12}, "states_at_the_fermi_level_per_eV_per_atom_of_its_element": {"Zr 4d": 0.48, "Co 3d": 0.43, "N 2p": 0.04}}, "ground_state": {"method": "r²SCAN", "program": "our DFT code", "energy_above_hull_meV_per_atom": 0, "magnetic_order": "ferromagnetic", "kind_of_order_is_decided_in_this_method": false}, "notes_on_the_results": {"notes": ["Within 1.5 eV of the Fermi level the density of states, per eV and atom and averaged over about 0.1 eV, is highest (1.27) at the lower end of that range. Within 1.5 eV of the Fermi level it is lowest (0.43) at −0.05 eV.", "The remaining notes are on the crystal's structure and ground state.", "The magnetic order is undecided, since the lowest states are too close to rank with confidence."]}, "run_times": {"this_property": ["Our DFT code, r²SCAN single point with density of states, 2 runs (10 atoms, 3,528-point k-mesh for the density of states, spin-polarised): 99 s (484 k-points) and 3.0 min (1,734 k-points) on 16 vCPUs (AMD EPYC)."]}}